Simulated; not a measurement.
{"formula": "Na2AuTeI6", "space_group": "P1", "property": "effective masses", "method": {"name": "r²SCAN+rVV10 without spin–orbit coupling or phonons, as the bare bands' conductivity masses, averaged over each edge's carriers at 300 K", "program": "The DFT code and BoltzTraP2 26.3.1", "known_error": "We have no test on magnets, whose masses depend strongly on the functional."}, "notes": ["A carrier's mass is the harmonic mean over directions.", "The distance to the next band is the least at one k-point, among the states within 0.1 eV of the edge.", "The moments are held in their order, which a real crystal may have lost at 300 K. Another order, even of nearly the same energy, can halve or double a heavy mass.", "The remaining notes are on the crystal's structure and ground state.", "The ground state's band edges weren't searched for again with spin–orbit coupling, so its gap with that may be too wide. The ground state's two gaps alone don't show whether spin–orbit coupling has inverted the bands.", "Where the moments lie on non-metals, the gap in r²SCAN+rVV10 can be far narrower than a hybrid functional's.", "r²SCAN+rVV10 can choose the wrong magnetic order, or give one to a crystal that really has none."], "caution": "Some of these results are doubtful; see the notes after them.", "structure": {"cell": {"a": 7.352, "b": 7.86, "c": 8.209, "alpha": 67.27, "beta": 67.73, "gamma": 64.41}, "sites": [["Na", "1a", 0, 0, 0], ["Na", "1a", 0.4497, 0.5136, 0.5105], ["Au", "1a", 0.1621, 0.1654, 0.4611], ["Te", "1a", 0.6597, 0.6669, 0.9666], ["I", "1a", 0.0275, 0.7814, 0.7288], ["I", "1a", 0.2761, 0.5708, 0.1927], ["I", "1a", 0.3823, 0.1012, 0.6799], ["I", "1a", 0.5803, 0.8934, 0.218], ["I", "1a", 0.749, 0.4115, 0.7442], ["I", "1a", 0.9072, 0.2458, 0.2683]], "relaxed_in": "r²SCAN+rVV10", "starting_structure": "a calculated one from the Alexandria database"}, "values": {"electron_mass_mₑ": 2.5, "electron_masses_by_direction_mₑ": {"at 20° from [1−11]": 1.2, "at 21° from a": 3.5, "at 10° from [1−1−1]": 11}, "electron_density_of_states_mass_mₑ": 2.7, "effective_density_of_conduction_states_at_300_K_per_cm3": 1.1e+20, "distance_to_the_next_conduction_band_of_its_spin_eV": 1.1, "hole_mass_mₑ": 0.55, "hole_masses_by_direction_mₑ": {"at 25° from the normal to the ac plane": 0.29, "at 17° from [1−1−1]": 0.73, "at 21° from a": 1.4}, "hole_density_of_states_mass_mₑ": 0.6, "effective_density_of_valence_states_at_300_K_per_cm3": 1.2e+19, "distance_to_the_next_valence_band_of_its_spin_eV": 0.11}, "ground_state": {"method": "r²SCAN+rVV10", "program": "dft", "energy_above_hull_meV_per_atom": 98, "magnetic_order": "antiferromagnetic"}, "notes_on_the_results": {"notes": ["Spin–orbit coupling, which is left out, takes much of r²SCAN+rVV10's gap, so the real masses may be far from these, and even several times lighter.", "The gap of these bands, 0.22 eV, is well under HSE06's, 0.57, so a light band's mass is probably too light.", "The magnetic cell is twice as large as the crystal's primitive cell. That folds the bands, so the next band can be the same one, brought from another wavevector."]}, "run_times": {"this_property": ["r²SCAN+rVV10 single point with band energies, 6 runs (20 atoms, 72 k-points, spin-polarised): from 3.1 min (bands at 37 k-points) to 10 min (bands at 320 k-points) on 16 vCPUs (Intel Xeon), summing to 39 min.", "BoltzTraP2, band interpolation and Boltzmann transport (20 atoms, 8 bands, 744 irreducible k-points): 30 s on 4 vCPUs (AMD EPYC).", "Together these used 11 vCPU-hours."]}}